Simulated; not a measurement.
{"formula": "NaFeO3", "space_group": "R-3", "property": "effective masses", "method": {"name": "r²SCAN+U without spin–orbit coupling or phonons, as the bare bands' conductivity masses, averaged over each edge's carriers at 300 K", "program": "The DFT code and BoltzTraP2 26.3.1"}, "notes": ["A carrier's mass is the harmonic mean over directions.", "The distance to the next band is the least at one k-point, among the states within 0.1 eV of the edge.", "The moments are held in their order, which a real crystal may have lost at 300 K. Another order, even of nearly the same energy, can halve or double a heavy mass.", "Values are capped at 50 mₑ. A heavier mass is only rough, and the interpolation's noise can make it far too light.", "These masses can depend strongly on the U, and with the same U two codes differed by a quarter in one of our tests. Real carriers in such a crystal may hop as small polarons, which are left out.", "Coordinates of k are in the reciprocal axes of the conventional cell.", "The remaining notes are on the crystal's structure and ground state.", "In our tests on oxides, the gap in r²SCAN with a U missed measured ones by 0.5 eV on average, and was about as often too wide as too narrow.", "r²SCAN+U can choose the wrong magnetic order, or give one to a crystal that really has none."], "caution": "Some of these results are doubtful; see the notes after them.", "structure": {"cell": {"a": 4.964, "c": 15.537}, "sites": [["Na", "6c", 0, 0, 0.1407], ["Fe", "6c", 0, 0, 0.3363], ["O", "18f", 0.0055, 0.3934, 0.933]], "relaxed_in": "r²SCAN+U (U = 2.5 eV on Fe)", "starting_structure": "a calculated one from the Materials Project"}, "values": {"electron_mass_mₑ": 4.2, "electron_masses_by_direction_mₑ": {"in the ab plane": 2.9, "along c": "over 50"}, "electron_density_of_states_mass_mₑ": 13, "effective_density_of_conduction_states_at_300_K_per_cm3": 1.1e+21, "conduction_bottom_at": "near k = (0.64, −0.33, 0.11)", "distance_to_the_next_conduction_band_of_its_spin_eV": 0.16, "hole_mass_mₑ": 3.0, "hole_masses_by_direction_mₑ": {"in the ab plane": 2.1, "along c": 48}, "hole_density_of_states_mass_mₑ": 8.6, "effective_density_of_valence_states_at_300_K_per_cm3": 6.3e+20, "valence_top_at": "zone-boundary point k = (0.5, 0, 0.5)", "distance_to_the_next_valence_band_of_its_spin_eV": 0.18}, "ground_state": {"method": "r²SCAN+U", "program": "dft", "energy_above_hull_meV_per_atom": 78, "magnetic_order": "antiferromagnetic"}, "notes_on_the_results": {"notes": ["Electrons, whose edge lies at a point near k = (0.64, −0.33, 0.11): 2.85 mₑ in the ab plane and 71 along c, with a harmonic mean of 4.19. Their density-of-states mass, with all bands and valleys, is 12.7 mₑ. At the edge's own wavevector, the next band of its spin lies 0.31 eV higher. Among the states within 0.1 eV of the edge, that vertical distance falls to about 0.16 eV."], "on_the_method": {"known_error": "We have no test on magnets or on bands as narrow as its electrons' and holes', whose masses depend strongly on the functional and the U, and whose real carriers often hop as small polarons."}}, "run_times": {"this_property": ["r²SCAN+U single point with band energies, 6 runs (10 atoms, 432 k-points, spin-polarised): from 7 s (bands at 1 k-point) to 40 s (bands at 320 k-points) on 16 vCPUs, summing to 1.9 min.", "BoltzTraP2, band interpolation and Boltzmann transport (10 atoms, 10 bands, 635 irreducible k-points): 16 s on 4 vCPUs (AMD EPYC).", "Together these used 32 vCPU-minutes."]}}